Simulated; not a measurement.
{"series": "Ions by the loss of Me from MMe3(CH2tBu), in the gas", "what_changes": "the central atom, M", "about": "These values are gathered from the members' own records, and the series may have further members that aren't given here. A pair of members is compared in the methods that have both. The methods disagree on it if two put it in opposite orders, each by more than any stated margin, and it's otherwise too close to tell if one is within that margin. Signs are counted likewise. A percentage is null where the mean size is within the margin. Agreement between methods doesn't show that they're right.", "quantities": [{"quantity": "the threshold at 0 K of dissociative attachment, with the electron on what is lost, in eV", "methods_and_checks": ["A threshold is the least energy that an electron has to bring for the parts at rest, with no barrier or resonance calculated, and a negative one means that the step gives out energy. Single points in PySCF, in a triple-zeta basis with diffuse functions (quadruple zeta for CCSD(T)), on ωB97X-D3(BJ) structures, with a shared spin–orbit shift and, unless the value is vertical, zero-point energy. A member may never have been made. Each ion has the lowest form that any start reached. Other isomers weren't searched for, and may lie lower. Thresholds of attachment aren't checked against measurements."], "members": [{"member": "e⁻ + SiMe3(CH2tBu) → SiMe2(CH2tBu) + CH3⁻", "ωB97M-V": 3.92, "PBE0-D3(BJ)": 3.79, "r²SCAN-D4": 3.68, "B2GP-PLYP-D3(BJ)": 3.83, "CCSD(T)": 3.83}, {"member": "e⁻ + GeMe3(CH2tBu) → GeMe2(CH2tBu) + CH3⁻", "ωB97M-V": 3.34, "PBE0-D3(BJ)": 3.35, "r²SCAN-D4": 3.23, "B2GP-PLYP-D3(BJ)": 3.38}, {"member": "e⁻ + SnMe3(CH2tBu) → SnMe2(CH2tBu) + CH3⁻", "ωB97M-V": 2.92, "PBE0-D3(BJ)": 2.93, "r²SCAN-D4": 2.79, "B2GP-PLYP-D3(BJ)": 2.94}], "agreement": {"margin": 0.05, "all methods": {"on_each_member's_sign": {"agree": 3, "disagree": 0}, "on_each_pair's_order": {"agree": 3, "disagree": 0}}, "PBE0-D3(BJ) against ωB97M-V": {"on_each_member's_sign": {"agree": 3, "disagree": 0}, "on_each_pair's_order": {"agree": 3, "disagree": 0}, "mean_difference": -0.0367, "mean_absolute_difference_as_percent_of_the_mean_size": 1.5, "mean_absolute_difference_in_changes_between_members_as_percent_of_their_mean_size": 14.0}, "r²SCAN-D4 against ωB97M-V": {"on_each_member's_sign": {"agree": 3, "disagree": 0}, "on_each_pair's_order": {"agree": 3, "disagree": 0}, "mean_difference": -0.16, "mean_absolute_difference_as_percent_of_the_mean_size": 4.7, "mean_absolute_difference_in_changes_between_members_as_percent_of_their_mean_size": 13.0}, "B2GP-PLYP-D3(BJ) against ωB97M-V": {"on_each_member's_sign": {"agree": 3, "disagree": 0}, "on_each_pair's_order": {"agree": 3, "disagree": 0}, "mean_difference": -0.01, "mean_absolute_difference_as_percent_of_the_mean_size": 1.5, "mean_absolute_difference_in_changes_between_members_as_percent_of_their_mean_size": 13.0}}}, {"quantity": "the threshold at 0 K of dissociative ionisation, in eV", "methods_and_checks": ["A threshold is the least energy that an electron has to bring for the parts at rest, with no barrier or resonance calculated, and a negative one means that the step gives out energy. Single points in PySCF, in a triple-zeta basis with diffuse functions (quadruple zeta for CCSD(T)), on ωB97X-D3(BJ) structures, with a shared spin–orbit shift and, unless the value is vertical, zero-point energy. A member may never have been made. Each ion has the lowest form that any start reached. Other isomers weren't searched for, and may lie lower. The check that follows covers only the members that are marked as within it. On 16 measured thresholds of dissociative ionisation (of halomethanes, three hydrides and three carbonyls), ωB97M-V is off by a mean of 0.25 eV (2.1%), which passes the limit of 3% that was set beforehand, as do its trends."], "members": [{"member": "e⁻ + SiMe3(CH2tBu) → SiMe2(CH2tBu)⁺ + CH3 + 2 e⁻", "ωB97M-V": 9.72, "PBE0-D3(BJ)": 9.64, "r²SCAN-D4": 9.54, "B2GP-PLYP-D3(BJ)": 9.68, "CCSD(T)": 9.85}, {"member": "e⁻ + GeMe3(CH2tBu) → GeMe2(CH2tBu)⁺ + CH3 + 2 e⁻", "ωB97M-V": 9.37, "PBE0-D3(BJ)": 9.28, "r²SCAN-D4": 9.19, "B2GP-PLYP-D3(BJ)": 9.34}, {"member": "e⁻ + SnMe3(CH2tBu) → SnMe2(CH2tBu)⁺ + CH3 + 2 e⁻", "ωB97M-V": 9.01, "PBE0-D3(BJ)": 8.88, "r²SCAN-D4": 8.77, "B2GP-PLYP-D3(BJ)": 8.92}], "agreement": {"margin": 0.05, "all methods": {"on_each_member's_sign": {"agree": 3, "disagree": 0}, "on_each_pair's_order": {"agree": 3, "disagree": 0}}, "PBE0-D3(BJ) against ωB97M-V": {"on_each_member's_sign": {"agree": 3, "disagree": 0}, "on_each_pair's_order": {"agree": 3, "disagree": 0}, "mean_difference": -0.1, "mean_absolute_difference_as_percent_of_the_mean_size": 1.1, "mean_absolute_difference_in_changes_between_members_as_percent_of_their_mean_size": 7.0}, "r²SCAN-D4 against ωB97M-V": {"on_each_member's_sign": {"agree": 3, "disagree": 0}, "on_each_pair's_order": {"agree": 3, "disagree": 0}, "mean_difference": -0.2, "mean_absolute_difference_as_percent_of_the_mean_size": 2.1, "mean_absolute_difference_in_changes_between_members_as_percent_of_their_mean_size": 8.5}, "B2GP-PLYP-D3(BJ) against ωB97M-V": {"on_each_member's_sign": {"agree": 3, "disagree": 0}, "on_each_pair's_order": {"agree": 3, "disagree": 0}, "mean_difference": -0.0533, "mean_absolute_difference_as_percent_of_the_mean_size": 0.6, "mean_absolute_difference_in_changes_between_members_as_percent_of_their_mean_size": 8.5}}}, {"quantity": "the threshold at 0 K of dissociative attachment, with the electron on what remains, in eV", "methods_and_checks": ["A threshold is the least energy that an electron has to bring for the parts at rest, with no barrier or resonance calculated, and a negative one means that the step gives out energy. Single points in PySCF, in a triple-zeta basis with diffuse functions (quadruple zeta for CCSD(T)), on ωB97X-D3(BJ) structures, with a shared spin–orbit shift and, unless the value is vertical, zero-point energy. A member may never have been made. Each ion has the lowest form that any start reached. Other isomers weren't searched for, and may lie lower. Thresholds of attachment aren't checked against measurements."], "members": [{"member": "e⁻ + SiMe3(CH2tBu) → SiMe2(CH2tBu)⁻ + CH3", "ωB97M-V": 2.91, "PBE0-D3(BJ)": 2.87, "r²SCAN-D4": 2.72, "B2GP-PLYP-D3(BJ)": 2.88, "CCSD(T)": 2.82}, {"member": "e⁻ + GeMe3(CH2tBu) → GeMe2(CH2tBu)⁻ + CH3", "ωB97M-V": 2.05, "PBE0-D3(BJ)": 2.07, "r²SCAN-D4": 1.85, "B2GP-PLYP-D3(BJ)": 2.07}, {"member": "e⁻ + SnMe3(CH2tBu) → SnMe2(CH2tBu)⁻ + CH3", "ωB97M-V": 1.32, "PBE0-D3(BJ)": 1.3, "r²SCAN-D4": 1.05, "B2GP-PLYP-D3(BJ)": 1.25}], "agreement": {"margin": 0.05, "all methods": {"on_each_member's_sign": {"agree": 3, "disagree": 0}, "on_each_pair's_order": {"agree": 3, "disagree": 0}}, "PBE0-D3(BJ) against ωB97M-V": {"on_each_member's_sign": {"agree": 3, "disagree": 0}, "on_each_pair's_order": {"agree": 3, "disagree": 0}, "mean_difference": -0.0133, "mean_absolute_difference_as_percent_of_the_mean_size": 1.3, "mean_absolute_difference_in_changes_between_members_as_percent_of_their_mean_size": 3.8}, "r²SCAN-D4 against ωB97M-V": {"on_each_member's_sign": {"agree": 3, "disagree": 0}, "on_each_pair's_order": {"agree": 3, "disagree": 0}, "mean_difference": -0.22, "mean_absolute_difference_as_percent_of_the_mean_size": 10.5, "mean_absolute_difference_in_changes_between_members_as_percent_of_their_mean_size": 5.0}, "B2GP-PLYP-D3(BJ) against ωB97M-V": {"on_each_member's_sign": {"agree": 3, "disagree": 0}, "on_each_pair's_order": {"agree": 3, "disagree": 0}, "mean_difference": -0.0267, "mean_absolute_difference_as_percent_of_the_mean_size": 1.9, "mean_absolute_difference_in_changes_between_members_as_percent_of_their_mean_size": 5.7}}}]}